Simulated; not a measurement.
{"formula": "Zr3N4", "space_group": "Pnma", "property": "point defect", "of": {"defect": "N vacancy", "site": ["N", "4c", 0.006, 0.25, 0.7745]}, "method": {"name": "r²SCAN supercell at one k-point, searched from several starting structures in PBEsol, corrected for its size, and set against HSE06's band edges", "program": "VASP 6.6.1, with our DFT code for the band edges and the permittivity, and pydefect 0.10.1 for the correction", "known_error": "Seven anion vacancies' levels were 0.6 eV from measured ones on average; formation energies were 0.5 eV off for Schottky and Frenkel pairs, nearly all in halides, and a like calculation of neutral oxygen vacancies was 0.8 eV off."}, "notes": ["The remaining notes are on the crystal's structure and ground state.", "The gap in r²SCAN is typically 20 to 30% too narrow, by our tests."], "caution": "Some of these results are doubtful; see the notes after them.", "values": {"host_band_gap_eV": 1.98, "stable_charges": [3, 2, 1, 0], "further_charges_may_be_stable": true, "transition_levels": [{"charges": "+3/+2", "above_valence_band_eV": 1.18, "below_conduction_band_eV": 0.81}, {"charges": "+2/+1", "above_valence_band_eV": 1.48, "below_conduction_band_eV": 0.51}, {"charges": "+1/0", "above_valence_band_eV": null, "below_conduction_band_eV": null}], "formation_energy_with_fermi_level_at_valence_band_top_eV": {"+3": -2.19, "+2": -1.01, "+1": 0.46, "0": null}, "formation_energy_with_fermi_level_in_mid_gap_eV": 0.79, "growth_for_these_energies": {"chemical_potentials_from_elements_at_0_K_eV": {"N": -0.79}, "in_equilibrium_with": ["solid Zr₄N₅ from OQMD"]}, "unpaired_electrons": {"+3": 0, "+2": 1, "+1": 0}, "capture_of_a_carrier": {"charge_before": 2, "captures": "hole", "zero_phonon_line_eV": 1.18, "relaxation_energy_eV": 0.45, "mean_phonon_energy_meV": 50, "huang_rhys_factor": 9.0, "classical_barrier_to_nonradiative_capture_eV": 0.29, "emission_peak_if_radiative_eV": 0.72, "emission_width_at_300_K_eV": 0.41}}, "structure": {"cell": {"a": 9.797, "b": 3.282, "c": 10.817}, "sites": [["Zr", "4c", 0.0691, 0.25, 0.1249], ["Zr", "4c", 0.1069, 0.25, 0.5935], ["Zr", "4c", 0.2308, 0.25, 0.8529], ["N", "4c", 0.006, 0.25, 0.7745], ["N", "4c", 0.2624, 0.25, 0.2151], ["N", "4c", 0.3567, 0.25, 0.4819], ["N", "4c", 0.397, 0.25, 0.9723]], "relaxed_in": "r²SCAN", "starting_structure": "a calculated one from the Materials Project"}, "ground_state": {"method": "r²SCAN", "program": "our DFT code", "energy_above_hull_meV_per_atom": 0, "magnetic_order": "none"}, "notes_on_the_results": {"notes": ["Charges from +3 to +1 were calculated, in a supercell of 84 atoms whose images lie 9.8 Å apart. There, at one mean-value k-point, away from Γ, VASP relaxed seven defect structures with PBEsol, and then, with r²SCAN, the best at each charge that the defect held. A relaxation stops, often at its first step in the second functional, once it is predicted to gain under 4 meV more in the first or 8 meV in the second, and that gain is counted. One that runs out of steps may have up to 50 meV left. The size correction (after Kumagai and Oba) uses a static permittivity of 46 to 70 by axis. Of three sites it is on the one that is lowest at a charge of +3, by 0.54 and 0.96 eV in PBEsol. Its other charges were started only there, and on another site its levels may differ. Of the four sites that N has, only three were calculated.", "Aligned by the mean electrostatic potential, HSE06's valence-band top lies 0.42 eV below r²SCAN's, and its conduction-band bottom 0.15 eV above r²SCAN's, whose gap is 1.41 eV with the supercell's settings. Unless it is said below, a deep level stays put while those edges move, so its depth changes by that edge's shift.", "The level (+1/0) isn't settled: at a charge of 0, its electron might trap itself in so polar a crystal, and no distortion that would trap it was calculated. It isn't known whether the defect can turn negative.", "At a charge of +3, its 4 nearest Zr (at first 2.10 to 2.36 Å away) move about 0.25 Å outwards. At a charge of +2, with one unpaired electron and 49% of the atoms' spin on four Zr, its 4 nearest Zr (at first 2.10 to 2.36 Å away) move about 0.15 Å outwards. At a charge of +1, its 4 nearest Zr (at first 2.10 to 2.36 Å away) move about 0.1 Å outwards.", "By these energies the crystal can't form from N₂ at 1000 K and 1 bar (−1.03 eV for N), so the growth that needs the least of that gas is taken, whether or not it is the best.", "At a charge of +2 the defect can capture a hole from the valence-band top, which frees 1.18 eV. The atoms then move, by 2.0 amu^½ Å in mass-weighted distance, and give 0.45 eV to phonons, so the emission peaks at 0.72 eV. Of that relaxation, 0.15 eV is the correction for the cell's size, mostly for the ions' polarisation beyond it. The motion and its forces are only those within the cell. By the forces that set off that motion, the phonons' mean energy is 50 meV, and so the Huang–Rhys factor is 9.0. That makes the band 0.36 eV wide at half its height in the cold, and 0.41 eV at 300 K. The two states' parabolas cross 0.29 eV up, which is the classical barrier to capture without light. Any error in HSE06's gap passes into these energies. Stiff modes rule the phonons' mean energy, so the Huang–Rhys factor is a lower bound. In our tests in GaN, this method's emission peaks were 0.15 to 0.9 eV too low.", "These further numbers aren't settled. With a calculated band mass of 1.7 free-electron masses, a hydrogen-like model would bind the electron at a charge of 0 by under 0.01 eV.", "These numbers aren't settled, and are only for information. With the Fermi level at the valence-band top, the formation energy came out at 2.44 eV or less at a charge of 0. A bound isn't a run's energy, but that of the next charge with a weakly bound carrier added.", "With the Fermi level less than 0.73 eV above the valence-band top its energy is below zero, so it would form until it had pushed the Fermi level back."]}, "run_times": {"this_property": ["Our DFT code, r²SCAN single point (28 atoms, 32 k-points): 14 s on 4 vCPUs (AMD EPYC).", "Our DFT code, HSE06 single point with band energies (28 atoms, 48 k-points, bands at 1 k-point): 4.0 min on 16 vCPUs (AMD EPYC).", "Our DFT code, r²SCAN single point with band energies (28 atoms, 81 k-points, bands at 4 k-points): 9 s on 16 vCPUs (AMD EPYC).", "Our DFT code, r²SCAN DFPT Γ-point phonons, permittivity and Born charges with their ground state (28 atoms, 84 k-points, further k-points of its own for the field's response): 3.0 min on 16 vCPUs (AMD EPYC).", "pydefect, finite-size charge corrections, 12 runs: 1 to 3 s each on 4 vCPUs (AMD EPYC), summing to 30 s.", "Its runs, timed or not, include those on the perfect crystal, and any on an element, but not those behind its hull of competing phases."]}}